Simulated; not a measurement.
{"material": "amorphous Ge₁₃Te₈₇", "nominal_atomic_percent": {"Ge": 13.0, "Te": 87.0}, "how_its_cells_were_made": "A learned potential (a NEP) cooled 6 melts of about 100 atoms (starting temperature 1200 K) at 0.7 K/ps, under 0.3 GPa, and another, PET-MAD, annealed them. VASP, in r²SCAN+rVV10 without spin, then relaxed each glass's atoms and volume at 0 K. The melts were cooled under a load, which was chosen to bring six trial glasses near their measured densities. So fast a quench leaves more disorder than a real glass has, and the composition may really crystallise or unmix.", "cell": "Number 2 of 6. One cell's values scatter about the glass's.", "atoms_in_the_cell": {"Ge": 13, "Te": 87}, "structure": {"method": "A learned potential's quench, last relaxed in r²SCAN+rVV10 by our DFT code.", "cubic_cell_side_angstrom": 15.314, "positions_angstrom": {"Ge": [[5.52, 8.42, 14.66], [1.35, 4.92, 10.31], [13.87, 10.86, 11.04], [4.18, 6.33, 2.3], [13.11, 5.68, 12.48], [1.86, 5.55, 5.81], [2.71, 0.14, 8.57], [10.72, 12.68, 9.82], [4.55, 9.77, 1.2], [3.85, 2.13, 11.68], [6.43, 14.73, 1.16], [8.46, 4.88, 8.99], [5.07, 5.11, 10.54]], "Te": [[0.43, 11.35, 3.27], [5.01, 12.23, 5.28], [10.26, 0.01, 6.88], [9.66, 6.91, 14.29], [11.92, 4.6, 14.63], [7.72, 8.83, 13.29], [4.44, 10.83, 7.62], [11.88, 4.26, 3.18], [0.77, 1.97, 6.46], [13.52, 10.28, 8.53], [0.8, 0.03, 2.07], [2.93, 4.05, 2.25], [8.89, 6.97, 1.63], [14.26, 1.15, 8.46], [10.73, 12.31, 7.21], [7.66, 2.55, 8.06], [11.07, 4.76, 9.36], [0.68, 7.52, 10.88], [0.2, 4.74, 7.68], [4.81, 2.83, 9.28], [0.04, 13.48, 13.59], [3.84, 0.94, 4.38], [2.53, 8.09, 1.32], [7.51, 5.49, 11.31], [10.16, 9.01, 5.13], [13.61, 6.22, 0.9], [7.84, 9.43, 6.64], [7.98, 12.28, 6.4], [7.23, 11.77, 9.95], [12.54, 0.24, 5.32], [4.27, 4.62, 5.98], [13.94, 1.24, 14.17], [0.72, 10.96, 12.53], [1.93, 8.19, 5.57], [14.99, 7.18, 13.48], [8.33, 3.09, 0.5], [5.82, 2.0, 0.04], [10.14, 2.9, 6.56], [4.11, 6.91, 8.95], [9.43, 3.38, 3.88], [12.0, 10.0, 1.41], [14.68, 9.51, 1.37], [4.83, 8.91, 10.74], [13.11, 13.39, 10.63], [3.47, 11.87, 0.1], [11.61, 7.33, 2.7], [13.57, 11.39, 4.89], [2.42, 0.94, 15.22], [9.75, 10.43, 10.87], [3.69, 4.57, 12.72], [1.69, 10.62, 7.78], [4.99, 14.88, 6.5], [7.38, 12.16, 0.74], [8.94, 14.49, 10.42], [9.06, 11.55, 13.75], [10.84, 6.92, 7.05], [5.15, 7.03, 4.66], [13.77, 7.51, 8.03], [1.54, 1.19, 10.87], [12.37, 13.52, 3.49], [9.75, 2.36, 12.89], [13.12, 12.94, 15.13], [6.11, 6.1, 0.5], [9.77, 0.58, 15.11], [4.99, 14.6, 9.93], [14.46, 7.94, 5.37], [5.97, 11.79, 12.46], [12.17, 9.71, 12.6], [11.47, 7.16, 11.0], [9.56, 12.85, 2.33], [6.1, 2.22, 3.47], [5.95, 9.8, 3.36], [7.86, 15.19, 3.32], [14.25, 3.79, 11.13], [3.48, 12.78, 11.45], [4.01, 13.84, 2.05], [0.74, 14.59, 5.18], [13.85, 1.57, 1.61], [1.31, 13.06, 9.24], [14.42, 13.82, 7.41], [10.98, 13.75, 13.49], [0.83, 2.95, 14.24], [11.04, 1.11, 10.78], [3.43, 8.21, 13.05], [8.03, 6.22, 6.79], [0.69, 5.01, 3.49], [5.73, 0.66, 12.76]]}}, "density": {"method": "The volume that VASP's r²SCAN+rVV10 gave after the learned potential's quench.", "known_error": "It was about 4% under the measured density in 32 chalcogenide glasses and films.", "g_per_cm3": 5.57}, "thermal_conductivity": {"method": "Calculated by the harmonic theory of Allen and Feldman, in r²SCAN+rVV10 without spin, by our plane-wave PAW DFT code. That relaxed the cell's atoms again at its volume, to 0.003 eV/Å, and found its force constants by perturbation theory, at 300 eV and Γ. They were interpolated to 4×4×4 wavevectors. The long-ranged forces of the Born charges are left out in this cell, where the filled and empty levels at that k-point, which may be a defect's, lie within 0.5 eV, and the levels there are smeared by 0.05 eV. A mode's diffusivity sums its couplings to the others by the heat flux, and we gave that sum's delta function a Gaussian's standard deviation of 0.26 meV, which is four spacings of the lower half of the modes. The modes have Bose–Einstein statistics, and the structure is frozen at every temperature. Anharmonicity, the long free paths of sound waves, any electrons' heat and a film's interfaces are left out.", "known_error": "It usually reads low, and it failed its check on changes. For about 35 chalcogenide glasses and films at room temperature, it gave a median of about 0.75 of the measured value, and 0.6 to 1.15 for eight in ten. Most bulk selenides read about 0.7, as did Ge₂Sb₂Te₅, the best-measured film, while one laboratory's films and two Te-rich glasses mostly read high. It followed the changes among bulk Ge–Ga–Se glasses, but among like tellurides it did worse than assuming none. Other temperatures are unchecked, and many such glasses soften or crystallise below 600 K.", "cautions": ["Some of these results are doubtful; see the notes after them."], "at_300_k_w_per_m_k": 0.126, "along_x_y_and_z_at_300_k_w_per_m_k": [0.124, 0.127, 0.127], "by_temperature_w_per_m_k": {"100 K": 0.12, "150 K": 0.123, "200 K": 0.125, "250 K": 0.125, "300 K": 0.126, "400 K": 0.126, "500 K": 0.126, "600 K": 0.126}, "notes_on_the_results": {"cautions": ["In this cell, some interpolated modes away from Γ are imaginary, and are left out."]}}, "run_times": ["r²SCAN+rVV10 relaxation, perturbation theory and Allen–Feldman sums in our DFT code (100 atoms): 3,215 s on 16 vCPUs (AMD EPYC)."]}